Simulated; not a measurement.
{"step": "OH* → H* + O*", "covered_by": "O*, 9 in the cell, or 7.3 a nm²", "face": "tetragonal MoSi₂(112)", "about": "Part of a network of reactions for the thermal atomic layer deposition of MoSi2 on itself. The slab was cut from the crystal at rev-vdW-DF2's lattice (a = 3.215, c = 7.867 Å), and is 8.3 Å thick, with its lowest 57% of atoms held and Si outermost. In rev-vdW-DF2 it had the lowest surface energy of 19 endings of 9 low-index faces that aren't polar, each in its smallest cell, at chemical potentials midway between those of the film's equilibria with its two neighbouring solids. In rev-vdW-DF2's tests of this slab with Cl, CO and an adatom, a finer k-mesh than the energies' moved an energy of adsorption by up to 0.02 eV (1.8%), a wider cell (where the site was the same) by 0.03 eV (2.3%), and more held layers by 0.09 eV (7.4%), where the percentages are of those energies' mean size. Its outer atoms shift off their symmetric places, in patterns that lie within 0.02 eV a cell of one another. The film is taken to be this form of the crystal, though it may grow in another, or be amorphous.", "method": "Plane-wave PAW DFT in our DFT code. rev-vdW-DF2 made the structures and vibrations, from starts that learned potentials proposed, and r²SCAN+rVV10, optB88-vdW and RPBE are single points on those structures. optB88-vdW is close kin to rev-vdW-DF2, so their agreement shows little. RPBE has no dispersion, so it binds large fragments too weakly, to the slab and to each other. A star marks what is adsorbed. Energies are electronic, with no zero-point energy unless they say so. PET-MAD ran with D3 dispersion. The slab is Mo24Si60, with its lowest 48 atoms held, in a cell of 1.24 nm² by 25 Å, with a dipole correction. Its k-mesh is 2×2 shifted for structures and 3×3 for energies, which are extrapolated from a Gaussian smearing of 0.2 eV. Each energy had a search for lower electronic states. rev-vdW-DF2's also tested for a magnet, and the other methods have spin only where it found one. In a bond or a structure the slab's atoms are marked (s) and the layer's (l), and z is from the slab's highest atom under the layer alone. Atoms count as bonded within 1.22 times the sum of their covalent radii plus 0.1 Å, and hollows of different stacking aren't told apart. Wavenumbers are with the slab held still, so by the reduced mass the stretch of a bond to one of its atoms is too low, by up to about half where that atom is much the lighter. The layer is held still too, so the stretch of a heavy atom's bond to one of its light atoms can be several times too low. The layer's copies are spectators, and whatever the equation names is added to them. Every structure has that same count, which stay whole on the slab but are arranged anew, and its energy is taken against the layer alone, as its own search arranged it, which needn't be the lowest way. What is added can squeeze the spectators into the rest of a small cell, which can cost more than on a wide face at this coverage. Only a metal atom that is added, bare or in a complex, may bond to spectators, and not if one of its ligands is their like. Any other bond to one counts as another species, and so as another step. Whether such a layer would form, or last at a process's temperature, isn't tested here. Each reactant and product is at its lowest found, in a cell of its own with the whole layer.", "the_layer_alone_in_rev-vdW-DF2": {"copies_by_their_bonds": {"O to 1 Mo and 2 Si": 5, "O to 2 Si": 4}, "it_rebuilds_the_face": "It moves atoms of the slab by up to about 1.4 Å."}, "search": "The learned potential PET-MAD began 18 scans and 40 guesses with the bonds half made, tried tops in 80 further arrangements of the spectators, and refined the lowest. DFT tried 4 of its lowest paths, and a lower one may exist. Moves between sites, of the spectators too, are taken to be faster than the step.", "known_errors": ["Against 15 barriers of small molecules on Ru, Rh, Ir and NiAl, derived from measurements (three are those of functionals that match molecular beams, one of them RPBE), the mean absolute error was 0.41 eV (46% of the mean size) in rev-vdW-DF2, 0.50 (55%) in r²SCAN+rVV10, 0.35 (39%) in optB88-vdW and 0.16 (18%) in RPBE. On average rev-vdW-DF2 put the 7 from the gas 0.56 eV (77%) too low, the 5 splittings on the surface 0.29 eV (31%) too low and the 3 recombinations 0.28 eV (22%) too high. In rev-vdW-DF2, 29 differences between them of over 0.2 eV (0.87 on average) were 58% off, and 86% had the right sign. So rev-vdW-DF2 missed our pass mark (0.2 eV and 25%, with differences under 50% off and 85% right in sign). RPBE met it. Trends between faces are barely tested. No measured case had a halogen, a precursor or a large ligand, or was on Mo or a silicide.", "That check is of clean faces. Among spectators only two values were checked, water's binding among O on Ru and CO's barrier to burning among O on Rh (with 0.44 of a layer, against the measured 0.5), and the mean absolute error was 0.18 eV (20% of the mean size) in rev-vdW-DF2, 0.33 (37%) in r²SCAN+rVV10, 0.18 (21%) in optB88-vdW and 0.27 (30%) in RPBE. These are too few for a pass.", "A lower arrangement may exist. A fragment that is no step's reactant has seldom had such a start.", "Of 161 random states and tops on covered faces, a search twice as long from another seed found one lower by over 0.1 eV for 29 (18%), by 1.12 eV at most, and only a higher one for 25. It found one for 1 of the 2 that had none.", "In 14 random cases with no spin in the narrower cells, VASP's r²SCAN+rVV10 gave the saddles' heights over their two ends within 0.008 eV of this program's on average (1.0% of their mean size), and 0.04 eV at worst."], "outcome": "The top is a saddle that was converged on DFT's forces, with a negative curvature along its mode. DFT relaxations from its two sides gave the structures before and after it. Those could stop at 0.05 eV/Å, so either may be a shelf and no true minimum.", "top_above_the_reactants_eV": {"covered": {"rev-vdW-DF2": 0.44, "r²SCAN+rVV10": 0.58, "RPBE": 0.47}, "clean": {"rev-vdW-DF2": 1.49, "r²SCAN+rVV10": 1.64, "optB88-vdW": 1.5, "RPBE": 1.73}}, "top_above_the_products_eV": {"covered": {"r²SCAN+rVV10": 1.18, "optB88-vdW": 1.07, "RPBE": 0.93}, "clean": {"rev-vdW-DF2": 1.56, "r²SCAN+rVV10": 1.69, "optB88-vdW": 1.65, "RPBE": 1.58}}, "reaction_energy_eV": {"covered": {"r²SCAN+rVV10": -0.6, "optB88-vdW": -0.65, "RPBE": -0.46, "signs": "agree"}, "clean": {"rev-vdW-DF2": -0.08, "r²SCAN+rVV10": -0.05, "optB88-vdW": -0.15, "RPBE": 0.15}}, "rise_of_the_top_from_the_clean_face_eV": {"r²SCAN+rVV10": -1.47, "optB88-vdW": -1.26, "RPBE": -1.41, "signs": "agree"}, "rates": {"about": "By transition-state theory, at kT/h over the highest in free energy of the top and the two sides, with no tunnelling, diffusion or count of equivalent paths. Where two fragments meet, a constant is per site, and is to be multiplied by both coverages. The adsorbate's atoms vibrate harmonically on a rigid slab, with imaginary modes and those under 50 cm⁻¹ raised to that, which understates the entropy of what is loosely bound. They leave out the layer's own vibrations and the entropy of its arrangements.", "°C": [200, 300, 400], "forward": {"rev-vdW-DF2_zero_point_change_to_the_top_eV": -0.19, "rev-vdW-DF2_prefactor_over_the_top_at_300_°C_per_s": "6.0e+12", "log10_rate_constant_per_s": {"rev-vdW-DF2": [10.0, 10.5, 10.9], "r²SCAN+rVV10": [8.5, 9.3, 9.8], "optB88-vdW": [10.3, 10.8, 11.1], "RPBE": [9.7, 10.3, 10.7], "range": [1.8, 1.5, 1.3], "range_without_RPBE": [1.8, 1.5, 1.3]}}, "backward": {"rev-vdW-DF2_zero_point_change_to_the_top_eV": -0.08, "rev-vdW-DF2_prefactor_over_the_top_at_300_°C_per_s": "9.6e+12", "log10_rate_constant_per_s": {"rev-vdW-DF2": [3.2, 4.9, 6.2], "r²SCAN+rVV10": [1.1, 3.3, 4.8], "optB88-vdW": [2.4, 4.3, 5.6], "RPBE": [3.9, 5.5, 6.7], "range": [2.8, 2.2, 1.9], "range_without_RPBE": [2.1, 1.6, 1.4]}}}, "in_rev-vdW-DF2": {"apart": {"OH*": "O to 2 Si", "H*": "H to 1 Mo and 1 Si", "O*": "O to 2 Si"}, "along_the_path": {"before": {"eV_against_the_top_on_the_structures_mesh": -0.52, "parting_O1–H2_Å": 0.98, "bonded": "O to 2 Si"}, "top": {"eV_against_the_top_on_the_structures_mesh": 0.0, "parting_O1–H2_Å": 1.3, "bonded": "O to 2 Si"}, "after": {"eV_against_the_top_on_the_structures_mesh": -1.46, "parting_O1–H2_Å": 2.59, "bonded": "O to 2 Si; H to 1 Mo and 1 Si"}}, "at_the_top": {"bonds_to_the_slab_Å": {"O1–Si(s)": [1.75, 1.8]}, "bader_charge_e": -1.28, "bader_charges_e": {"O1": -1.51, "H2": 0.23}, "work_function_eV": {"the_layer_alone": 5.28, "with_it": 5.24}, "wavenumbers_cm-1": "1381i 289 477 562 751 972", "to_the_nearest_spectators_Å": ["O1–O(l) 2.71", "O1–O(l) 2.74", "O1–O(l) 2.91"], "structure_Å": "O1 0.00 0.00 0.61; H2 0.92 0.63 -0.07; Si(s) -0.66 -1.51 0.03; Si(s) -1.02 0.95 -0.53; O(l) 0.72 -2.51 -0.13; O(l) -1.67 -2.09 1.23; O(l) -2.36 1.66 0.21"}}, "doubts": ["Some of these results are doubtful; see the notes after them."], "notes_on_the_results": {"doubts": ["OH*, with the layer, moves an atom of the slab by about 1.7 Å, so it doesn't simply lie on the face as that was cut.", "H*, with the layer, moves an atom of the slab by about 1.49 Å, so it doesn't simply lie on the face as that was cut.", "O*, with the layer, moves an atom of the slab by about 1.57 Å, so it doesn't simply lie on the face as that was cut.", "The top, with the layer, moves an atom of the slab by about 1.45 Å, so it doesn't simply lie on the face as that was cut.", "The top is taken against the reactant's rearranged layer too.", "The clean face's top moves distant atoms of the slab by up to 0.46 Å, so its energy may include a change of the face itself."]}, "run_times": ["a search for a fragment's layers with the learned potential PET-MAD (105 atoms): 2,355 s on 16 vCPUs (AMD EPYC).", "anneals by molecular dynamics, and relaxations with a learned potential, and not DFT (93 atoms): 99 s on one shared H100.", "relaxations with a learned potential, and not DFT (93 atoms): 1 s on one shared H100.", "rev-vdW-DF2 relaxation of a slab in our DFT code, 5 runs (93 atoms): 51 to 125 s each on 16 vCPUs (AMD EPYC, Intel Xeon).", "rev-vdW-DF2 single point on a slab in our DFT code, with a search for lower electronic states, 5 runs (93 to 95 atoms): 18 to 456 s each on 16 vCPUs (AMD EPYC, Intel Xeon).", "a search for a fragment's poses with the learned potential PET-MAD (86 atoms): 118 s on 16 vCPUs (AMD EPYC).", "a search for a step's saddles with the learned potential PET-MAD, 2 runs (86 to 95 atoms): 694 to 2,309 s each on 16 vCPUs (AMD EPYC).", "a search for a fragment's poses among spectators with the learned potential PET-MAD (95 atoms): 547 s on 16 vCPUs (AMD EPYC).", "rev-vdW-DF2 search for a saddle and its ends in our DFT code, with the learned potential PET-MAD choosing the steps, 2 runs (95 atoms): 563 to 2,600 s each on 16 vCPUs (Intel Xeon).", "r²SCAN+rVV10 single point on a slab in our DFT code, with a search for lower electronic states, 3 runs (93 to 95 atoms): 122 to 292 s each on 16 vCPUs (AMD EPYC, Intel Xeon).", "optB88-vdW single point on a slab in our DFT code, with a search for lower electronic states, 3 runs (93 to 95 atoms): 36 to 45 s each on 16 vCPUs (AMD EPYC).", "RPBE single point on a slab in our DFT code, with a search for lower electronic states, 3 runs (93 to 95 atoms): 26 to 50 s each on 16 vCPUs (AMD EPYC).", "rev-vdW-DF2 force constants of an adsorbate by finite differences in our DFT code (95 atoms): 283 s on 16 vCPUs (AMD EPYC)."]}